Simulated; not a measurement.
{"formula": "AuCl", "space_group": "I4_1/amd", "property": "point defect", "of": {"defect": "Eu on Au's site"}, "method": {"name": "r²SCAN+rVV10 supercell at one k-point, searched from several starting structures in PBEsol, corrected for its size, and set against HSE06's band edges", "program": "VASP 6.6.1, with our DFT code for the band edges and the permittivity, and pydefect 0.10.1 for the correction", "known_error": "Levels of a 4f shell weren't checked against measurement, but in r²SCAN Eu's lay 1.1 and 2.9 eV nearer the valence band, in two crystals, than an empirical model of spectra puts them; formation energies were 0.5 eV off for Schottky and Frenkel pairs, nearly all in halides, and a like calculation of neutral oxygen vacancies was 0.8 eV off."}, "notes": ["Charges from +2 to −2 were calculated, in a supercell of 48 atoms whose images lie 10.9 Å apart. There, at one mean-value k-point, away from Γ, VASP relaxed 14 defect structures with PBEsol, and then, with r²SCAN+rVV10, the best at each charge that the defect held. A relaxation stops, often at its first step in the second functional, once it is predicted to gain under 4 meV more in the first or 8 meV in the second, and that gain is counted. One that runs out of steps may have up to 50 meV left. The size correction (after Kumagai and Oba) uses a static permittivity of 5.6 to 5.7 by axis.", "The band edges are HSE06's, by our DFT code, 2.1 eV apart. Aligned by the mean electrostatic potential, HSE06's valence-band top lies 0.41 eV below r²SCAN+rVV10's, and its conduction-band bottom 0.01 eV below r²SCAN+rVV10's, whose gap is 1.75 eV with the supercell's settings. These values leave out spin–orbit coupling, which narrows the ground state's gap by 0.36 eV. Unless it is said below, a deep level stays put while those edges move, so its depth changes by that edge's shift.", "Each charge's spin was set by Hund's rule. Only the nearest neighbours are listed, so longer bonds may be left out.", "The remaining notes are on the crystal's structure and ground state.", "In our tests on compounds of Rh, Ir, Pd, Pt or Au with oxygen or a halogen, the gap in r²SCAN+rVV10 was typically 30 to 50% narrower than HSE06's, which may itself be too wide.", "With spin–orbit coupling a gap in r²SCAN+rVV10 is usually too narrow, so it needn't be nearer the real one than the gap without."], "caution": "Some of these results are doubtful; see the notes after them.", "values": {"stable_charges": null, "transition_levels": null, "formation_energy_with_fermi_level_at_valence_band_top_eV": null, "formation_energy_with_fermi_level_in_mid_gap_eV": null}, "structure": {"origin_choice": 2, "cell": {"a": 6.723, "c": 8.588}, "sites": [["Au", "8c", 0, 0, 0], ["Cl", "8e", 0, 0.25, 0.1844]], "relaxed_in": "r²SCAN+rVV10", "starting_structure": "a calculated one from the Materials Project"}, "ground_state": {"method": "r²SCAN+rVV10", "program": "our DFT code", "energy_above_hull_meV_per_atom": 9, "magnetic_order": "none"}, "notes_on_the_results": {"notes": ["The defect's levels aren't settled, since at a charge of −1 and −2 the whole cell rearranged. Started from the same rearrangement, the perfect supercell gains nothing that matters in PBEsol, so the rearrangement is the defect's own, and reaches too far for this cell.", "The study goes on without counting those runs of the defect, so none of the numbers below is settled. That leaves no calculated state at a charge of −1 and −2, though one there may be stable. It may lie far lower, so any formation energy below may be far too high, and any charge beyond those that were calculated is a guess. As the Fermi level rises through the gap, the defect's charge goes from +1 to 0. (+1/0) lies 1.45 eV above the valence-band top and 0.70 eV below the conduction-band bottom.", "At a charge of +1, with seven unpaired electrons and 98% of the atoms' spin on one Eu, it has 6 Cl at 2.74 to 3.23 Å and 1 Au at 3.09 Å, where Au had 2 Cl at 2.31 Å and 1 Au at 3.20 Å, and lies 1.4 Å off the site, and one Au atom has moved 1.1 Å away from the defect's site. At a charge of 0, with eight unpaired electrons and 89% of the atoms' spin on one Eu, it has 5 Cl at 2.78 to 3.28 Å and 1 Au at 2.96 Å, where Au had 2 Cl at 2.31 Å, and lies 1.6 Å off the site, and one Au atom has moved 1.0 Å away from the defect's site.", "Formation energy, not settled: 3.48 eV with the Fermi level in mid-gap (2.40 eV at the valence-band top and 3.85 eV at the conduction-band bottom), with chemical potentials, counted from the elements at 0 K, of −7.90 eV for Eu and 0.00 eV for Au, in equilibrium with elemental Au, solid AuCl₂ from the Materials Project and solid Eu₂Cl₅ (structure by analogy). By these energies the crystal can't form from Cl₂ at 1000 K and 1 bar (−1.20 eV for Cl), so, of the growths that its competing phases allow, the one that needs the least of that gas is taken, whether or not it is the best. These energies put the crystal 9 meV per atom above its competing phases of other formulas, which is within the functional's error, so it is taken as level with them, which narrows the chemical potentials' range or fixes them.", "At a charge of 0 the defect can capture a hole from the valence-band top, which frees 1.45 eV. Its luminescence isn't settled, since its levels aren't, so these numbers are only for information. The atoms then move, by 8.2 amu^½ Å in mass-weighted distance, and give 0.24 eV to phonons, so the emission peaks at 1.21 eV. Of that relaxation, 0.02 eV is the correction for the cell's size, mostly for the ions' polarisation beyond it. The motion and its forces are only those within the cell. By the forces that set off that motion, the phonons' mean energy is 19 meV, and so the Huang–Rhys factor is 12. That makes the band 0.16 eV wide at half its height in the cold, and 0.27 eV at 300 K. The two states' parabolas cross 1.5 eV up, which is the classical barrier to capture without light. Any error in HSE06's gap passes into these energies.", "At a charge of −1 and −2 at least one starting structure didn't settle, or rearranged the whole cell, and is left out. Where Eu has a partly filled d or f shell, its levels are less sure, since r²SCAN misplaces such a shell. Spin–orbit coupling is left out, though it is strong in the f shell of Eu.", "These further numbers aren't settled. States at a charge of −1 and −2 aren't counted, since the whole cell rearranged. If they are counted, then by r²SCAN+rVV10's own states, at +2, +1, 0, −1 and −2, (+1/−1) lies 0.88 eV below the conduction-band bottom, and the uncounted state at a charge of −2 misses being stable by 0.32 eV."]}, "run_times": {"this_property": ["Our DFT code, r²SCAN single point, 2 runs (8 atoms): 6 s (75 k-points) and 8 s (192 k-points) on 4 vCPUs (AMD EPYC).", "Our DFT code, r²SCAN single point with band energies, 2 runs (8 atoms, 75 k-points): 6 s (bands at 3 k-points) and 9 s (bands at 59 k-points) on 4 vCPUs (AMD EPYC).", "Our DFT code, HSE06 single point with band energies (8 atoms, 75 k-points, bands at 1 k-point): 33 s on 16 vCPUs (AMD EPYC).", "Our DFT code, r²SCAN single point with band energies (8 atoms, 5×5×5 k-mesh, bands at 4 k-points): 6 s on 4 vCPUs (AMD EPYC).", "Our DFT code, r²SCAN DFPT Γ-point phonons, permittivity and Born charges with their ground state (8 atoms, 72 k-points, 6×6×6 k-mesh for the density and further k-points of its own for the field's response): 42 s on 16 vCPUs (AMD EPYC).", "pydefect, finite-size charge corrections, 18 runs: 2 to 3 s each on 4 vCPUs, summing to 38 s.", "Its runs, timed or not, include those on the perfect crystal, and any on an element, but not those behind its hull of competing phases."]}}